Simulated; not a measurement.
{"formula": "K(IF5)2(HF2)", "space_group": "I4/mcm", "property": "vacancy", "of": {"defect": "I vacancy", "charge": 0}, "method": {"name": "r²SCAN supercell, relaxed in a fixed cell", "program": "dft", "known_error": "In 25 pure metals the vacancy's energy was 0.3 eV from the measured one on average and up to 1.1 eV off, and five vacancies other than O's in compounds with a gap were 0.2 to 1.1 eV too low; no alloy or metallic compound was checked, and of magnetic compounds only two oxides, whose O vacancies were 0.3 and 0.9 eV too high."}, "notes": ["Only the neutral defect was calculated, though in a crystal with a gap a charged one may cost less.", "The values leave out spin–orbit coupling.", "The remaining notes are on the crystal's structure and ground state.", "The gap of a halide in r²SCAN is typically 25 to 35% too narrow, by our tests.", "With spin–orbit coupling a gap in r²SCAN is usually too narrow, so it needn't be nearer the real one than the gap without."], "values": {"formation_energy_with_its_atom_put_in_its_element_eV": null, "element_as": null, "change_of_net_moment_muB": null}, "structure": {"cell": {"a": 9.812, "c": 10.586}, "sites": [["K", "4a", 0, 0, 0.25], ["H", "4b", 0, 0.5, 0.25], ["I", "8h", 0.157, 0.657, 0], ["F", "8g", 0, 0.5, 0.1422], ["F", "8h", 0.2907, 0.7907, 0], ["F", "32m", 0.0834, 0.2215, 0.3749]], "relaxed_in": "r²SCAN", "starting_structure": "a measured one from the Crystallography Open Database"}, "ground_state": {"method": "r²SCAN", "program": "dft", "energy_above_hull_meV_per_atom": 0, "magnetic_order": "none"}, "notes_on_the_results": {"notes": ["Its energy isn't settled. Of the 91 atoms over 5.1 Å away, it moves 13 by more than the 0.5 Å that is allowed. The largest such move is F's 2.48 Å, so the supercell may be too small for it, or the crystal unstable. In a supercell of 128 atoms that repeats every 13.9 Å, the calculation gave 9.81 eV for the vacancy, against solid I₂ (space group Cmce). The cell's net moment changed by 1.00 μB. A lone vacancy's energy in this crystal may be very different, so nothing here counts as a value. A learned potential (PET-OMat) gave DFT its first guess. Eight further starting structures for DFT had a new bond or two between the vacancy's anions, or one anion moved into the empty site. One of the second kind gave the lowest form."]}, "run_times": {"this_property": ["The learned potential PET-OMat, relaxations of a supercell with a vacancy (127 atoms, 1 defect position): 11 min on 16 vCPUs (AMD EPYC).", "r²SCAN relaxation in a fixed cell, 21 runs (4 k-points): from 69 s (127 atoms, spin-polarised, 7 steps) to 7.0 min (127 atoms, 50 steps) on 16 vCPUs (AMD EPYC), summing to 75 min.", "r²SCAN single point, 23 runs: from 42 s to 1.9 min (both of those: 127 atoms, 4 k-points, spin-polarised) on 16 vCPUs (AMD EPYC), summing to 27 min.", "r²SCAN single point, 2 runs (32 atoms): 11 s (16 k-points) and 12 s (32 k-points) on 4 vCPUs (AMD EPYC).", "Together these used 30 vCPU-hours.", "Its runs, timed or not, include those on the perfect crystal, but not any shared ones behind its element's energy."]}}